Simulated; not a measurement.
{"formula": "HgMnBr4", "space_group": "R-3m", "property": "magnetic ordering temperature, exchange couplings and magnons", "method": {"name": "r²SCAN+U+rVV10 (U = 1.7 eV on Mn) fit to collinear orders' energies, with a classical Monte Carlo", "program": "The DFT code and UppASD 6.0.2", "known_error": "On oxides and fluorides with a U it was mostly too low, and came within a quarter of the measured ordering temperature for 7 of 9 in our first test but only 1 of 11 in a second, where it gave 0.1 to 2 times the measured one, and it was far too high for a ferromagnetic iodide."}, "notes": ["These values belong to the calculated collinear order, which may well not be the real one, and another order would have others.", "The couplings are from the energies of collinear orders, with the relaxed crystal held. 14 runs were made, in cells of up to 24 atoms. The k-meshes have 15 to 49 points.", "The Curie–Weiss temperature is much rougher than an ordering temperature, and can have the wrong sign where couplings compete.", "A coupling's neighbours are the number of such pairs that an atom of its first site has, on average.", "With the same couplings, quantum spins S would have mean-field and Curie–Weiss temperatures (S + 1)/S times as large as these classical ones.", "With a U the couplings and magnons may still be too strong. Classical spins order too low, which can hide that in the temperature.", "The values leave out spin–orbit coupling.", "The remaining notes are on the crystal's structure and ground state.", "In our tests on five chlorides and bromides, the gap in r²SCAN with a U was up to 1.5 eV too narrow.", "With spin–orbit coupling a gap in r²SCAN+U+rVV10 is usually too narrow, so it needn't be nearer the real one than the gap without.", "r²SCAN+U+rVV10 can choose the wrong magnetic order, or give one to a crystal that really has none."], "caution": "Some of these results are doubtful; see the notes after them.", "structure": {"cell": {"a": 3.942, "c": 37.706}, "sites": [["Hg", "3a", 0, 0, 0], ["Mn", "3b", 0, 0, 0.5], ["Br", "6c", 0, 0, 0.206], ["Br", "6c", 0, 0, 0.3769]], "relaxed_in": "r²SCAN+U+rVV10 (U = 1.7 eV on Mn)", "starting_structure": "a calculated one, made by putting other elements into a structure from the Materials Project or the Crystallography Open Database and relaxing it with the learned potential PET-OMat"}, "values": {"curie_temperature_K": 2.7, "mean_field_temperature_K": 17, "curie_weiss_temperature_K": 17, "model_keeps_the_order": true, "magnon_bandwidth_meV": 3.0, "mean_spins_with_what_they_induce_μB": {"Mn": 5.0}, "chief_couplings": [{"pair": "Mn–Mn", "distance_Å": 3.94, "neighbours": 6, "J_meV": 0.95}, {"pair": "Mn–Mn", "distance_Å": 6.83, "neighbours": 6, "J_meV": -0.03}, {"pair": "Mn–Mn", "distance_Å": 7.88, "neighbours": 6, "J_meV": -0.19}]}, "ground_state": {"method": "r²SCAN+U+rVV10", "program": "dft", "energy_above_hull_meV_per_atom": 15, "magnetic_order": "ferromagnetic", "kind_of_order_is_decided_in_this_method": false}, "notes_on_the_results": {"notes": ["They are fitted to E = −Σ J e·e over pairs of unit vectors, so a positive J favours parallel spins. There are 4 couplings, out to 12.8 Å, which take in those of longer bonds. Of the couplings, 1 is too small to tell from none, and taken as none. The fit misses the energies by 0.02 meV per spin, where those energies span 3.7 meV per spin.", "All of one atom's couplings add up to: Mn +4.39 meV.", "In the model this order is stable against every small turn, so no spiral, canting or other order lies lower.", "In one direction its order has next to no stiffness, since its layers or chains are hardly coupled or since couplings cancel, and a lone layer or chain of such spins never quite orders. So the Monte Carlo's figure is only an estimate: the temperature at which the order spreads across the finite sample that was simulated, or across one of its layers. Whether and where the real crystal orders would depend on its anisotropy and on quantum fluctuations, which are left out.", "The magnons are from linear spin-wave theory without anisotropy, and the long waves depend too much on distant couplings to be settled.", "The remaining notes are on the crystal's structure and ground state.", "The magnetic order is undecided, since the lowest states are too close to rank with confidence."]}, "run_times": {"this_property": ["r²SCAN+U+rVV10 single point, 6 runs (12 atoms, spin-polarised): from 6 s (49 k-points) to 11 s (36 k-points) on 4 vCPUs (AMD EPYC), summing to 46 s.", "r²SCAN+U+rVV10 single point, 8 runs (24 atoms, spin-polarised): from 5 s to 12 s (both of those: 18 k-points) on 16 vCPUs, summing to 53 s.", "UppASD, classical Heisenberg Monte Carlo temperature scan with the model's ground state and spin waves, 2 runs (1 spin and 9 couplings per cell, supercells of some thousands of spins): 46 s to 3.1 min each on 16 vCPUs.", "Together these used 79 vCPU-minutes."]}}